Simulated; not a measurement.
{"material": "amorphous Si₆₇B₁₉Al₈Ca₆ oxynitride with 55% N", "nominal_atomic_percent": {"Al": 3.31, "B": 7.87, "Ca": 2.48, "N": 32.23, "O": 26.37, "Si": 27.74}, "how_its_cells_were_made": "The learned potential PET-MAD-S 1.6 cooled 6 melts of about 99 atoms (starting temperature 3800 to 4400 K) at 110 to 120 K/ps, with its pressure corrected to DFT's, to 45% of their starting temperature, and then to 300 K in a few ps. VASP, in r²SCAN+rVV10 without spin, then relaxed each glass's atoms and volume at 0 K. Springs kept the hot anions from pairing. So fast a quench leaves more disorder than a real glass has, and the composition may really crystallise or unmix.", "caution": "Some of these results are doubtful; see the notes after them.", "cells": 6, "density": {"method": "The volume that VASP's r²SCAN+rVV10 gave after the learned potential's quench.", "known_error": "It was 4% from the measured density (root mean square) in 45 oxide glasses and dense films.", "g_per_cm3": 2.71}, "thermal_conductivity": {"method": "Calculated by the harmonic theory of Allen and Feldman, in r²SCAN+rVV10 without spin, by our plane-wave PAW DFT code. That relaxed each cell's atoms again at its volume, to 0.003 eV/Å, and found its force constants by perturbation theory, at 500 eV and Γ. They were interpolated to 4×4×4 wavevectors, with the long-ranged forces of the Born charges. A mode's diffusivity sums its couplings to the others by the heat flux, and we gave that sum's delta function a Gaussian's standard deviation of 1.7 to 1.9 meV, which is four spacings of the lower half of the modes. The modes have Bose–Einstein statistics, and the structure is frozen at every temperature. Anharmonicity, the long free paths of sound waves, any electrons' heat and a film's interfaces are left out.", "known_error": "It usually reads low, and it failed its check on films. For about 55 bulk oxide glasses at room temperature, it gave a median 0.8 of the measured value, and 0.65 to 1.1 for eight in ten. About a quarter of those were measured as diffusivities, which we multiplied by our own heat capacities. For 19 oxide and nitride films the median was 0.8 too, but that range was 0.5 to 1.6, and it predicted the changes between one laboratory's films no better than assuming none. In–Zn and In–Ga–Zn oxides read 0.45 to 0.75, and no oxide of Hf or Zr could be checked. Other temperatures are nearly unchecked, and the cold values can be much lower still, as Si₃N₄'s was at 100 K.", "numerical_tests": "In tests on three to fourteen oxide cells each, other k-points, a higher cutoff or HSE06 moved the value at 300 K by under 2%. Twice the atoms moved Al₂O₃'s by 2%, and SiO₂'s by −1 ± 8%. VASP's force constants, with our own sum, agreed within 3% in two cells.", "at_300_k_w_per_m_k": 1.08, "its_standard_error_over_the_cells": 0.03, "by_cell_at_300_k_w_per_m_k": {"1": 1.14, "2": 0.95, "3": 1.1, "4": 1.07, "5": 1.1, "6": 1.13}, "thermal_diffusivity_at_300_k_mm2_per_s": 0.546, "by_temperature_w_per_m_k": {"100 K": 0.435, "150 K": 0.671, "200 K": 0.849, "250 K": 0.982, "300 K": 1.08, "400 K": 1.22, "500 K": 1.3, "600 K": 1.36}}, "minimum_thermal_conductivity": {"method": "Cahill and Pohl's formula, for comparison, with the speeds of sound from Voigt's averages of VASP's r²SCAN+rVV10 elastic constants. For those a learned potential proposed how the ions follow a strain.", "known_error": "For about 75 oxides and nitrides, the value at 300 K was a median 1.0 times the measured one, and 0.7 to 1.6 for eight in ten. Such cells' Young's moduli average about a fifth under the measured ones, so the speeds are probably a tenth low.", "longitudinal_and_transverse_speeds_km_per_s": [8.25, 4.71], "at_300_k_w_per_m_k": 1.4, "at_high_temperature_w_per_m_k": 1.9}, "thermodynamics": {"method": "Our harmonic sums over the same r²SCAN+rVV10 modes of our DFT code, at constant volume.", "known_error": "They weren't checked against measurements. They leave out anharmonicity, expansion, the glass transition and the configurational entropy.", "heat_capacity_j_per_g_k": {"100 K": 0.211, "150 K": 0.366, "200 K": 0.506, "250 K": 0.627, "300 K": 0.73, "400 K": 0.888, "500 K": 0.995, "600 K": 1.07}, "vibrational_entropy_at_300_k_j_per_k_and_mole_of_atoms": 11.6, "zero_point_energy_mev_per_atom": 111.0}, "vibrations": {"method": "Our sums over the same harmonic r²SCAN+rVV10 modes and Allen–Feldman diffusivities of our DFT code, with the cells pooled. A participation ratio is 1 where all atoms share a mode's energy equally.", "known_error": "They weren't checked against measurements. In four cells of various glasses, VASP's wavenumbers agreed within about 5 cm⁻¹ (root mean square). So small a cell describes the lowest band poorly, and overstates a localised mode's participation ratio.", "columns": ["per cent of the modes", "their mean diffusivity in mm²/s", "per cent of the conductivity at 300 K", "their mean participation ratio at Γ", "per cent of the infrared intensity at Γ, by the Born charges of every cell"], "by_wavenumber_per_cm": {"0 to 100": [2.5, 1.189, 9.5, 0.18, 0.2], "100 to 200": [9.4, 0.768, 22.5, 0.38, 0.7], "200 to 300": [11.8, 0.672, 22.9, 0.45, 1.4], "300 to 400": [12.4, 0.575, 18.5, 0.48, 3.1], "400 to 500": [11.2, 0.454, 11.5, 0.46, 6.5], "500 to 600": [8.1, 0.384, 5.8, 0.4, 5.1], "600 to 700": [8.1, 0.302, 3.8, 0.32, 6.3], "700 to 800": [7.5, 0.226, 2.1, 0.31, 8.4], "800 to 900": [6.7, 0.18, 1.1, 0.21, 15.6], "900 to 1000": [7.0, 0.194, 1.0, 0.19, 17.3], "1000 to 1100": [6.5, 0.211, 0.7, 0.18, 14.0], "1100 to 1200": [4.3, 0.219, 0.4, 0.13, 8.3], "1200 to 1300": [2.1, 0.167, 0.1, 0.07, 5.1], "1300 to 1400": [1.0, 0.099, 0.0, 0.05, 2.9], "1400 to 1500": [0.7, 0.088, 0.0, 0.03, 2.3], "1500 to 1600": [0.1, 0.014, 0.0, 0.03, 0.4], "1600 to 1700": [0.1, 0.03, 0.0, 0.02, 0.3], "1700 to 1800": [0.1, 0.042, 0.0, 0.02, 0.4], "1800 to 1900": [0.3, 0.039, 0.0, 0.02, 1.6], "1900 to 2000": [0.1, 0.025, 0.0, 0.02, 0.1]}}, "dielectric_response": {"method": "Perturbation theory in r²SCAN+rVV10 by our DFT code, on a shifted 2×2×2 mesh, with the ions' part from the harmonic modes at Γ. One soft mode can dominate that part in a cell, so these are medians over every cell.", "known_error": "These weren't themselves checked against measurements. In 356 oxide cells both constants were a median 2% above those of a method in VASP, whose static constant erred by about 25% against measured oxides. That one was 1.6 to 1.8 times too high for five of nine films with much La or Zr, and only 0.4 to 0.6 of the four highest measured constants, those of Nb₂O₅, SrTa₂O₆, LaLuO₃ and a bismuth borate.", "electronic_dielectric_constant": 3.21, "static_dielectric_constant": 7.24, "mean_born_charges_e": {"Al": 2.74, "B": 2.0, "Ca": 2.46, "N": -2.2, "O": -1.89, "Si": 3.22}}, "notes_on_the_results": {"caution": ["In these cells, as last relaxed in r²SCAN+rVV10 by our DFT code, boron has only two neighbours within 2 Å at 7 of 47 sites. The learned potential's fast quench often leaves such atoms, which a real glass needn't have. In r²SCAN+rVV10, cells with them typically have a harmonic mode at 1,800 to 2,100 cm⁻¹, which cells without them lack."]}, "run_times": ["r²SCAN+rVV10 relaxation, perturbation theory with a field and Allen–Feldman sums in our DFT code, 6 runs (97 to 101 atoms): 308 to 374 s each on 16 vCPUs (AMD EPYC)."]}